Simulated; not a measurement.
{"title": "Later ligand exchange, on amorphous SiO₂ with 4.1 OH per nm²: first Hf(NEt₂)₄ binds at O–H and loses NEt₂ as HNEt₂; and in this step the grafted group loses NEt₂ as HNEt₂ to another O–H", "sort": "later ligand exchange", "process": "Steps of this sort occur in a precursor's half-cycle of atomic layer deposition. These molecules and this surface are one of many combinations that were calculated for comparison, and need not be a working process.", "equation": "O–H* + O–Hf(NEt₂)₃* → (O)₂Hf(NEt₂)₂* + HNEt₂", "notation": "A star marks what is bound to the surface. The atoms before a grafted atom count the surface's hydrogens that its ligands have taken, and it may be bonded to more. NEt₂ is diethylamido.", "surface": "amorphous SiO₂ with 4.1 OH per nm², carrying the product of O–H* + Hf(NEt₂)₄ → O–Hf(NEt₂)₃* + HNEt₂. Its Hf atom is bonded to one O of the face's own", "molecules": ["Hf(NEt₂)₄, tetrakis(diethylamido)hafnium", "HNEt₂, diethylamine"], "series": [{"series": "on several surfaces: first Hf(NEt₂)₄ binds at X–H and loses NEt₂ as HNEt₂; and in this step the grafted group loses NEt₂ as HNEt₂ to another X–H", "what_changes": "the surface", "here": "amorphous SiO₂ with 4.1 OH per nm²"}, {"series": "on amorphous SiO₂ with 4.1 OH per nm²: first M(NEt₂)₄ binds at O–H and loses NEt₂ as HNEt₂; and in this step the grafted group loses NEt₂ as HNEt₂ to another O–H", "what_changes": "the central atom M", "here": "Hf"}, {"series": "on amorphous SiO₂ with 4.1 OH per nm²: first HfL₄ binds at O–H and loses L as HL; and in this step the grafted group loses L as HL to another O–H", "what_changes": "the ligand L", "here": "NEt₂"}], "method": {"slab": "The slab was cut from a glass that the learned potential PET-MAD-S 1.6 quenched from the melt, and that r²SCAN+rVV10 relaxed to zero stress. Its lower part is held, and the cut bonds there are capped with H or OH. That potential chose which silanols to condense, and annealed the top, and r²SCAN+rVV10 then chose among several forms. This is one patch of 1.5 nm² of one glass, whose sites differ from each other and from other patches'. It has strained small rings, and hollows about 5 Å deep. The first exchange was kept to silanols with another Si's within 3.2 Å, so that a second is in reach. For this record DFT relaxed all but the 34 held atoms of the slab's 146 (HfSi₂₉C₁₂H₄₁N₃O₆₀), in a periodic cell of 12.05 by 12.04 Å at 91° (1.45 nm²) that is 30 Å high.", "dft": "Plane-wave PAW DFT in our DFT code, with a cutoff of 540 eV (around which the plane waves fade out), the Γ point alone, Gaussian smearing of 0.01 eV and a dipole correction. Each gas is one molecule in a box, at the same cutoff. Structures were converged on r²SCAN+rVV10's own forces, to 0.03 eV/Å unless a doubt says otherwise, by our optimiser, in which a learned potential only chooses the next point. Each energy is then a single point with a search for lower electronic states, magnetic ones included. The values in HSE06-D3(BJ), rev-vdW-DF2, RPBE and ωB97M-V are such single points on r²SCAN+rVV10's structures, and not those methods' own minima or saddles. RPBE has no dispersion term, so can put a state that dispersion binds, as it does a large adsorbed molecule, far too high.", "search": "Paths were searched with the potential PET-MAD (PET-MAD-S 1.6, learned from r²SCAN without spin), with D3(BJ) added. From 12 choices of reacting atoms it relaxed 286 poses with the bonds half made, tried to climb from 36 of them to saddles, and drove the bonds from 20 other starts, and found 28 paths, repeats included. The choices were of these sorts: at an OH bonded to one Si, with that group's own hydrogen; at an OH bonded to one Si, with the proton of a neighbour, an OH bonded to one Si. A second learned potential made 192 further searches for saddles. The path that is given began as the second potential's proposal. 3 of the lowest paths were then tried in DFT. The record gives one that runs downhill from the gas if there is one, and otherwise the lowest, preferring those without side reactions. Each saddle has a negative curvature in DFT, and was followed down on both sides. A lower path, or another reaction altogether, may exist.", "zero_point_terms": "They are harmonic, from the vibrations of 20 atoms at and around the reacting bonds, with all the others held. Each is for r²SCAN+rVV10's own states, and needn't suit a method whose value is between others. None is given for a value whose free molecule isn't wholly among those atoms.", "warnings": "The optimiser's points go through the program's interface for dynamics, which can warn of a trajectory's energy whenever the search jumps to an unrelated structure. A real change of electronic state at a given structure shows against its single point, and is then listed as a doubt."}, "known_errors": ["This sort of step missed our check against measurements. Against 4 measured apparent activation energies, of silanes with silica's OH and of water with Al–CH₃, with zero-point terms added, r²SCAN+rVV10 was off by 0.27 eV on average (31% of their mean size), and too low in 2. On the same structures the error was 0.26 eV (30%) in HSE06-D3(BJ), 0.28 eV (33%) in rev-vdW-DF2, 0.48 eV (56%) in RPBE. Of 5 differences over 0.3 eV between those cases, r²SCAN+rVV10 had the right sign in 3, and was off by 0.45 eV (55%) on average. One reference was measured in supercritical CO₂, and one is our slope through two measured rates. No barrier of a metal precursor, or on a nitride, was checked. As a rough test of energies, one molecule's ligand exchanges in r²SCAN+rVV10 released this share of a whole cycle's measured heat, which includes the film's condensation: 72% for Al₂O₃.", "In 97 random steps of this kind, searched with one potential, a second search with twice the tries found a path more than 0.1 eV lower, or one with no barrier, in 16, where barriers averaged 0.9 eV. Three slower ones hadn't ended, and neither search can find a mechanism that wasn't among its routes.", "On our structures, mostly of non-metals, VASP's single points repeated 133 of r²SCAN+rVV10's barriers to 0.008 eV on average (1% of their mean size), and 159 reaction energies to 0.012 eV (1%). A finer k-mesh moved such values by under 0.01 eV on average (under 1%), and by 0.17 eV at most.", "Energies are electronic ones, extrapolated to no smearing, with no zero-point, thermal or entropy terms and no spin–orbit coupling. They hold for this slab and coverage, and the slab's size wasn't varied for this case."], "doubts": ["Some of these results are doubtful; see the notes after them."], "reacting_bonds": {"site_and_mechanism": "at an OH bonded to one Si, with that group's own hydrogen", "bonds_to_form": ["H95–N134", "Hf101–O94"], "bonds_to_break": ["O94–H95"], "bonds_free_to_break_or_stay": ["Hf101–N134"]}, "outcome": "One saddle was found on the path. The path's largest rise is from the path's end to the products apart.", "values": [{"quantity": "barrier", "definition": "The energy of the saddle less that of the surface before the step.", "eV": {"r²SCAN+rVV10": 0.12, "HSE06-D3(BJ)": 0.21, "rev-vdW-DF2": 0.22, "RPBE": 0.65, "ωB97M-V": 0.16}, "agreement": "The slab's 4 methods with dispersion span 0.10 eV, or 83% of r²SCAN+rVV10's value.", "zero_point_term_to_add_eV": {"r²SCAN+rVV10": -0.06}}, {"quantity": "reverse barrier", "definition": "The energy of the saddle less that of the path's end.", "eV": {"r²SCAN+rVV10": 0.78, "HSE06-D3(BJ)": 0.78, "rev-vdW-DF2": 0.7, "RPBE": 0.73, "ωB97M-V": 0.92}, "agreement": "The slab's 4 methods with dispersion span 0.22 eV, or 28% of r²SCAN+rVV10's value.", "zero_point_term_to_add_eV": {"r²SCAN+rVV10": -0.16}}, {"quantity": "largest rise", "definition": "Each method's own largest rise from one state to a later one, between the reactants and the products, among the states that it calculated. In r²SCAN+rVV10 it's from the path's end to the products apart.", "eV": {"r²SCAN+rVV10": 0.59, "HSE06-D3(BJ)": 0.55, "rev-vdW-DF2": 0.49, "RPBE": 0.65, "ωB97M-V": 0.69}, "agreement": "The slab's 4 methods with dispersion span 0.20 eV, or 34% of r²SCAN+rVV10's value."}, {"quantity": "reaction energy", "definition": "The energy of the products apart less that of the surface before the step. It's negative where the step releases energy. The surface after was relaxed from this path's end, and may not be in its lowest form.", "eV": {"r²SCAN+rVV10": -0.07, "HSE06-D3(BJ)": -0.02, "rev-vdW-DF2": 0.0, "RPBE": -0.7, "ωB97M-V": -0.07}, "agreement": "The slab's 4 methods with dispersion span 0.07 eV. RPBE, without dispersion, has the same sign as r²SCAN+rVV10."}, {"quantity": "reaction energy to the lowest product found", "definition": "The same equation's energy, to the lowest product of a separate search over sites and conformers, which a learned potential proposed and DFT relaxed. No path to that product was calculated. This case's series take this value. Its route or site, before it relaxed: at an OH bonded to one Si, with that group's own hydrogen. In it O94 is bonded to Si72 and Hf101; Hf101 is bonded to O97, O94, N134, N119 and C135.", "eV": {"r²SCAN+rVV10": -0.2, "HSE06-D3(BJ)": -0.17, "rev-vdW-DF2": -0.16, "RPBE": -0.99, "ωB97M-V": -0.21}, "agreement": "The slab's 4 methods with dispersion agree on the sign, and span 0.05 eV, or 25% of r²SCAN+rVV10's value. RPBE, without dispersion, has the same sign as r²SCAN+rVV10."}, {"quantity": "reaction energy before anything leaves", "definition": "The energy of the path's end less that of the surface before the step.", "eV": {"r²SCAN+rVV10": -0.66, "HSE06-D3(BJ)": -0.57, "rev-vdW-DF2": -0.48, "RPBE": -0.07, "ωB97M-V": -0.76}, "agreement": "The slab's 4 methods with dispersion agree on the sign, and span 0.28 eV, or 42% of r²SCAN+rVV10's value. RPBE, without dispersion, has the same sign as r²SCAN+rVV10.", "zero_point_term_to_add_eV": {"r²SCAN+rVV10": 0.09}}, {"quantity": "desorption energy of what leaves", "definition": "The energy of the products apart less that of the path's end. It includes the surface's relaxation afterwards, and no barrier to it was searched for.", "eV": {"r²SCAN+rVV10": 0.59, "HSE06-D3(BJ)": 0.55, "rev-vdW-DF2": 0.49, "RPBE": -0.62, "ωB97M-V": 0.69}, "agreement": "The slab's 4 methods with dispersion agree on the sign, and span 0.20 eV, or 34% of r²SCAN+rVV10's value. RPBE, without dispersion, has the opposite sign to r²SCAN+rVV10."}], "rate_constants": {"about": "log₁₀ of rates in s⁻¹ over one saddle at one site, by harmonic transition-state theory. Each takes its method's energies, and r²SCAN+rVV10's quantum vibrations of the atoms that the zero-point terms cover, with those under 50 cm⁻¹ raised to that. The spread is that of the methods with dispersion. It isn't the whole error, since tunnelling, other paths, anharmonic motion and the other atoms' entropy are left out. None is given where a barrier is too low for the theory, or from a molecule that the method binds by under 3kT. They haven't been checked against measurements, and aren't rates of growth or etching.", "tables": [{"of": "From the surface before the step over the saddle. Another stretch of the step rises by more than this barrier, so the whole step can be slower.", "rates": [{"celsius": 100, "log10_per_second": {"r²SCAN+rVV10": 11.7, "HSE06-D3(BJ)": 10.5, "rev-vdW-DF2": 10.4, "RPBE": 4.6, "ωB97M-V": 11.2}, "spread_in_decades": 1.3}, {"celsius": 200, "log10_per_second": {"r²SCAN+rVV10": 11.9, "HSE06-D3(BJ)": 10.9, "rev-vdW-DF2": 10.8, "RPBE": 6.3, "ωB97M-V": 11.5}, "spread_in_decades": 1.1}, {"celsius": 300, "log10_per_second": {"r²SCAN+rVV10": 12.0, "HSE06-D3(BJ)": 11.2, "rev-vdW-DF2": 11.1, "RPBE": 7.3, "ωB97M-V": 11.7}, "spread_in_decades": 0.9}, {"celsius": 400, "log10_per_second": {"r²SCAN+rVV10": 12.1, "HSE06-D3(BJ)": 11.4, "rev-vdW-DF2": 11.3, "RPBE": 8.1, "ωB97M-V": 11.8}, "spread_in_decades": 0.8}]}, {"of": "Backwards from the path's end over the saddle. The molecule can desorb instead, so this doesn't rank gases by how readily they react.", "rates": [{"celsius": 100, "log10_per_second": {"r²SCAN+rVV10": 4.4, "HSE06-D3(BJ)": 4.4, "rev-vdW-DF2": 5.4, "RPBE": null, "ωB97M-V": 2.5}, "spread_in_decades": 2.9}, {"celsius": 200, "log10_per_second": {"r²SCAN+rVV10": 6.2, "HSE06-D3(BJ)": 6.2, "rev-vdW-DF2": 7.0, "RPBE": null, "ωB97M-V": 4.7}, "spread_in_decades": 2.3}, {"celsius": 300, "log10_per_second": {"r²SCAN+rVV10": 7.4, "HSE06-D3(BJ)": 7.4, "rev-vdW-DF2": 8.1, "RPBE": null, "ωB97M-V": 6.2}, "spread_in_decades": 1.9}, {"celsius": 400, "log10_per_second": {"r²SCAN+rVV10": 8.3, "HSE06-D3(BJ)": 8.3, "rev-vdW-DF2": 8.8, "RPBE": null, "ωB97M-V": 7.2}, "spread_in_decades": 1.6}]}]}, "notes": ["Where two minima follow each other on the path, the saddle between them wasn't located. They can differ in conformation or in bonding."], "states": {"about": "All of these are r²SCAN+rVV10's, unless a key names another method. An atom's number is its place in the cell, and a bonded neighbour is any atom within about 1.3 times the sum of the covalent radii, which at a saddle can be a mere contact. Energies count from the surface before the step, with any arriving gas far away. An imaginary wavenumber is from DFT's curvature along a direction that the optimiser's model gave, so its size is a lower limit. A slab's gap and edges are those of the whole thin slab at its k-points, surface states and underside included, so they aren't the material's own. Where a molecule has no bound empty level, its LUMO is a state of its box. The dipole is the whole cell's, and is positive where its positive end is on top.", "in_order": [{"state": "the surface before the step", "is": "a minimum", "energy_eV": 0.0, "lengths_Å": {"H95–N134": 5.0, "Hf101–O94": 4.76, "O94–H95": 0.97, "Hf101–N134": 2.03}, "bonded_neighbours_Å": {"O94": "H95 0.97, Si72 1.61", "H95": "O94 0.97", "Hf101": "N104 2.00, N119 2.02, N134 2.03, O97 2.04, C118 2.84, C103 2.84", "N134": "C133 1.45, C135 1.46, Hf101 2.03"}, "bader_charges_e": {"O94": -1.47, "H95": 0.64, "Hf101": 2.44, "N134": -1.27}, "gap_eV": {"r²SCAN+rVV10": 3.43, "HSE06-D3(BJ)": 4.26}, "band_edges_from_the_vacuum_eV": {"r²SCAN+rVV10": {"highest_filled": -4.91, "lowest_empty": -1.48}, "HSE06-D3(BJ)": {"highest_filled": -5.52, "lowest_empty": -1.26}}, "dipole_e_Å": -0.13}, {"state": "the path's start", "is": "a minimum", "energy_eV": 0.0, "lengths_Å": {"H95–N134": 4.98, "Hf101–O94": 4.76, "O94–H95": 0.97, "Hf101–N134": 2.03}}, {"state": "intermediate 1", "is": "a minimum", "energy_eV": 0.02, "lengths_Å": {"H95–N134": 1.91, "Hf101–O94": 3.55, "O94–H95": 0.98, "Hf101–N134": 2.07}}, {"state": "the saddle", "is": "a saddle", "energy_eV": 0.12, "lengths_Å": {"H95–N134": 1.45, "Hf101–O94": 2.54, "O94–H95": 1.1, "Hf101–N134": 2.14}, "angles_deg": {"O94–H95–N134": 155, "Hf101–N134–H95": 77, "H95–O94–Hf101": 65, "N134–Hf101–O94": 64}, "imaginary_wavenumber_per_cm": 308, "bonded_neighbours_Å": {"O94": "H95 1.10, Si72 1.61, Hf101 2.54", "H95": "O94 1.10, Hf101 2.30", "Hf101": "N104 2.01, N119 2.02, N134 2.14, O97 2.03, O94 2.54, H95 2.30", "N134": "C133 1.47, C135 1.47, Hf101 2.14"}, "bader_charges_e": {"O94": -1.52, "H95": 0.58, "Hf101": 2.5, "N134": -1.27}, "gap_eV": {"r²SCAN+rVV10": 3.67, "HSE06-D3(BJ)": 4.48}, "dipole_e_Å": 0.19}, {"state": "the path's end", "is": "a minimum", "energy_eV": -0.66, "lengths_Å": {"H95–N134": 1.02, "Hf101–O94": 2.07, "O94–H95": 1.96, "Hf101–N134": 2.42}, "bonded_neighbours_Å": {"O94": "Si72 1.59, Hf101 2.07", "H95": "N134 1.02", "Hf101": "N104 2.01, N119 2.07, N134 2.42, O97 2.03, O94 2.07, C118 2.80", "N134": "H95 1.02, C135 1.48, C133 1.49, Hf101 2.42"}, "bader_charges_e": {"O94": -1.56, "H95": 0.41, "Hf101": 2.55, "N134": -1.12}, "gap_eV": {"r²SCAN+rVV10": 3.68, "HSE06-D3(BJ)": 4.45}, "dipole_e_Å": 0.38}, {"state": "the surface after the step", "is": "a minimum", "lengths_Å": {"Hf101–O94": 1.97}, "bonded_neighbours_Å": {"O94": "Si72 1.60, Hf101 1.97", "Hf101": "O94 1.97, O97 2.00, N104 1.99, N119 2.03"}, "bader_charges_e": {"O94": -1.52, "Hf101": 2.52}, "gap_eV": {"r²SCAN+rVV10": 3.95, "HSE06-D3(BJ)": 4.79}, "band_edges_from_the_vacuum_eV": {"r²SCAN+rVV10": {"highest_filled": -5.26, "lowest_empty": -1.31}, "HSE06-D3(BJ)": {"highest_filled": -5.9, "lowest_empty": -1.11}}, "dipole_e_Å": 0.02}, {"state": "the leaving gas", "is": "a molecule of C₄H₁₁N", "lengths_Å": {"H95–N134": 1.02}, "bonded_neighbours_Å": {"H95": "N134 1.02", "N134": "H95 1.02, C133 1.46, C135 1.46"}, "bader_charges_e": {"H95": 0.33, "N134": -1.04}, "homo_lumo_gap_eV": {"r²SCAN+rVV10": 5.15, "HSE06-D3(BJ)": 5.58}}]}, "structures": {"about": "Positions in Å of the reacting groups and the atoms that hold them, with the vacuum along +z. The slab is periodic in its plane, so two bonded atoms may be printed a cell apart. The minima and saddles are r²SCAN+rVV10's.", "the path's start": "Si72 8.29 6.34 14.70; O94 7.12 7.22 15.38; H95 7.02 8.16 15.15; O97 7.25 2.80 16.14; Hf101 6.07 3.23 17.75; C103 4.45 4.90 16.13; N104 4.28 3.75 17.01; C118 5.34 0.51 18.14; N119 5.77 1.64 18.96; C132 9.01 3.66 18.84; C133 8.21 4.91 19.18; N134 6.81 4.79 18.81; C135 5.99 5.86 19.35; C136 6.28 7.25 18.79; H137 8.59 2.77 19.33; H138 10.05 3.76 19.17; H139 9.04 3.47 17.77; H140 8.29 5.11 20.26; H141 8.68 5.77 18.68; H142 6.10 5.89 20.45; H143 4.94 5.61 19.16; H144 5.58 7.98 19.19; H145 6.20 7.25 17.70; H146 7.29 7.59 19.05", "the saddle": "Si72 8.55 5.71 14.55; O94 7.33 5.77 15.60; H95 7.41 6.08 16.65; O97 7.43 2.90 16.05; Hf101 6.39 4.12 17.29; C103 4.14 5.62 15.99; N104 4.48 4.39 16.71; C118 5.89 1.48 18.30; N119 6.19 2.81 18.82; C132 9.34 4.71 18.41; C133 8.59 6.02 18.61; N134 7.22 5.93 18.09; C135 6.35 7.01 18.55; C136 6.65 8.37 17.92; H137 8.86 3.89 18.94; H138 10.37 4.80 18.77; H139 9.41 4.45 17.35; H140 8.55 6.26 19.68; H141 9.14 6.83 18.12; H142 6.41 7.08 19.64; H143 5.31 6.74 18.32; H144 5.95 9.12 18.29; H145 6.56 8.34 16.83; H146 7.66 8.71 18.17", "the path's end": "Si72 8.57 5.67 14.56; O94 7.43 5.66 15.67; H95 7.10 6.91 17.13; O97 7.48 2.93 16.03; Hf101 6.58 4.41 17.09; C103 4.21 5.70 15.82; N104 4.63 4.53 16.62; C118 6.15 2.00 18.45; N119 6.62 3.33 18.86; C132 9.34 5.61 18.38; C133 8.42 6.78 18.64; N134 7.05 6.56 18.09; C135 6.02 7.36 18.78; C136 6.18 8.86 18.59; H137 8.94 4.68 18.81; H138 10.32 5.78 18.84; H139 9.52 5.46 17.32; H140 8.32 6.95 19.72; H141 8.85 7.69 18.22; H142 6.04 7.09 19.84; H143 5.05 7.04 18.39; H144 5.35 9.39 19.05; H145 6.20 9.12 17.53; H146 7.10 9.23 19.04"}, "notes_on_the_results": {"doubts": ["The step draws O97 and O94, which are to hold Hf101, from 4.5 to 3.0 Å apart. Its energies include any strain of that, and may be far lower at a closer pair."]}, "run_times": ["search for the lowest product with the learned potential PET-MAD and D3(BJ), 2 runs (146 to 162 atoms): 910 to 933 s each on 16 vCPUs (AMD EPYC, Intel Xeon).", "first guesses at the step's saddles with the learned potential PET-MAD and D3(BJ), 2 runs (146 to 162 atoms): 1,000 to 1,167 s each on 16 vCPUs (AMD EPYC, Intel Xeon).", "relaxations with a learned potential, and not DFT, 2 runs (130 to 146 atoms): 31 to 74 s each on one shared H100.", "checks of the proposed structures with the learned potential PET-MAD and D3(BJ), 3 runs (146 to 162 atoms): 119 to 505 s each on 8 vCPUs (AMD EPYC).", "r²SCAN+rVV10 relaxation in our DFT code, with the learned potential PET-MAD choosing the steps, 11 runs (101 to 146 atoms): 33 to 259 s each on 16 vCPUs (AMD EPYC, Intel Xeon).", "r²SCAN+rVV10 single point in our DFT code, with a search for lower electronic states, 15 runs (101 to 146 atoms): 41 to 275 s each on 16 vCPUs (AMD EPYC, AMD EPYC 9755, Intel Xeon).", "r²SCAN+rVV10 relaxation of a molecule in our DFT code, with the learned potential PET-MAD choosing the steps (61 atoms): 201 s on 16 vCPUs (AMD EPYC).", "r²SCAN+rVV10 single point of a molecule in our DFT code, with a search for lower electronic states (61 atoms): 147 s on 16 vCPUs (AMD EPYC).", "search for the step's paths with the learned potential PET-MAD and D3(BJ) (146 atoms): 10,804 s on 16 vCPUs (AMD EPYC).", "searches for saddles and their ends with a learned potential, and not DFT, 3 runs (146 atoms): 35 to 338 s each on one shared H100.", "turning groups about their bonds, with no energies: 3 s on 4 vCPUs (AMD EPYC).", "r²SCAN+rVV10 search for saddles and their ends in our DFT code, with the learned potential PET-MAD choosing the steps (146 atoms): 5,132 s on 16 vCPUs (Intel Xeon).", "r²SCAN+rVV10 relaxation of a molecule in our DFT code, with the learned potential PET-MAD choosing the steps, 2 runs (16 atoms): 45 to 64 s each on 8 vCPUs (AMD EPYC, Intel Xeon).", "r²SCAN+rVV10 single point of a molecule in our DFT code, with a search for lower electronic states, 2 runs (16 atoms): 56 to 64 s each on 8 vCPUs (AMD EPYC, Intel Xeon).", "rev-vdW-DF2 single point in our DFT code, with a search for lower electronic states, 2 runs (130 to 146 atoms): 45 to 118 s each on 16 vCPUs (AMD EPYC, Intel Xeon).", "RPBE single point in our DFT code, with a search for lower electronic states, 2 runs (130 to 146 atoms): 41 to 45 s each on 16 vCPUs (AMD EPYC, Intel Xeon).", "HSE06-D3(BJ) single point in our DFT code, with a search for lower electronic states, 2 runs (130 to 146 atoms): 271 to 317 s each on 16 vCPUs (Intel Xeon).", "ωB97M-V single point in our DFT code, with a search for lower electronic states (130 atoms): 1,399 s on 16 vCPUs (Intel Xeon).", "rev-vdW-DF2 single point of a molecule in our DFT code, with a search for lower electronic states (16 atoms): 36 s on 8 vCPUs (Intel Xeon).", "RPBE single point of a molecule in our DFT code, with a search for lower electronic states (16 atoms): 20 s on 8 vCPUs (Intel Xeon).", "HSE06-D3(BJ) single point of a molecule in our DFT code, with a search for lower electronic states (16 atoms): 74 s on 8 vCPUs (Intel Xeon).", "ωB97M-V single point of a molecule in our DFT code, with a search for lower electronic states (16 atoms): 189 s on 8 vCPUs (Intel Xeon).", "a run of our DFT code that needed more memory, 2 runs (146 atoms): 678 to 948 s each on 16 vCPUs (AMD EPYC, Intel Xeon).", "ωB97M-V single point in our DFT code, with a search for lower electronic states (146 atoms): 1,557 s on 32 vCPUs (AMD EPYC 9755).", "rev-vdW-DF2 single points on 3 structures in our DFT code, with a search for lower electronic states (146 atoms): 345 s on 16 vCPUs (Intel Xeon).", "RPBE single points on 3 structures in our DFT code, with a search for lower electronic states (146 atoms): 183 s on 16 vCPUs (Intel Xeon).", "HSE06-D3(BJ) single points on 3 structures in our DFT code, with a search for lower electronic states (146 atoms): 1,283 s on 16 vCPUs (Intel Xeon).", "ωB97M-V single points on 3 structures in our DFT code, with a search for lower electronic states (146 atoms): 3,779 s on 32 vCPUs (AMD EPYC 9755).", "r²SCAN+rVV10 force constants by finite differences in our DFT code, 4 runs (130 to 146 atoms): 1,587 to 3,818 s each on 16 vCPUs (Intel Xeon).", "r²SCAN+rVV10 force constants by finite differences in our DFT code (16 atoms): 342 s on 8 vCPUs (Intel Xeon)."]}